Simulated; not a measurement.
{"fragment": "CO", "formula": "CO", "face": "D0₂₃-ZrAl₃(110)", "about": "Part of a network of reactions for the thermal atomic layer deposition of ZrAl3 on itself. The slab was cut from the crystal at rev-vdW-DF2's lattice (a = 4.007, c = 17.296 Å), and is 8.6 Å thick, with its lowest 57% of atoms held and Al outermost. In rev-vdW-DF2 it had the lowest surface energy of 26 endings of 5 low-index faces that aren't polar, each in its smallest cell, at chemical potentials midway between those of the film's equilibria with its two neighbouring solids. In rev-vdW-DF2's tests of this slab with Cl, CO and an adatom, a finer k-mesh than the energies' moved an energy of adsorption by up to 0.03 eV (1.9%), a wider cell (where the site was the same) by 0.01 eV (0.7%), and more held layers by 0.05 eV (3.6%), where the percentages are of those energies' mean size. The film is taken to be this form of the crystal, though it may grow in another, or be amorphous.", "method": "Plane-wave PAW DFT. rev-vdW-DF2 made the structures and vibrations, from starts that learned potentials proposed, and r²SCAN+rVV10, optB88-vdW and RPBE are single points on those structures. optB88-vdW is close kin to rev-vdW-DF2, so their agreement shows little, and RPBE has no dispersion, so it binds large fragments too weakly. A star marks what is adsorbed. Each fragment is alone in its cell on a clean face, where a film that grows is crowded and rough. Energies are electronic, with no zero-point energy unless they say so. The slab is Al66Zr18, with its lowest 48 atoms held, in a cell of 1.47 nm² by 25 Å, with a dipole correction. Its k-mesh is 2×2 shifted for structures and 3×3 shifted for energies, which are extrapolated from a Gaussian smearing of 0.2 eV. Each energy had a search for lower electronic states. rev-vdW-DF2's also tested for a magnet, and the other methods have spin only where it found one. Free molecules and solids were relaxed in rev-vdW-DF2 too, in cells and meshes of their own, and each method has one cutoff for them and the slab. Atoms count as bonded within 1.22 times the sum of their covalent radii plus 0.1 Å, and hollows of different stacking aren't told apart. Wavenumbers are with the slab held still, so by the reduced mass the stretch of a bond to one of its atoms is too low, by up to about half where that atom is much the lighter.", "search": "The learned potential PET-MAD relaxed 40 starts, which were made by docking it at random sites. It then tried 16 changes to the lowest. Another learned potential relaxed 48 more starts. DFT relaxed 5 of the proposed structures.", "known_errors": ["Against 9 binding energies of H, O and small molecules on Ru, Rh and Ir, derived from measurements, the mean absolute error was 0.33 eV (29% of the mean size) in rev-vdW-DF2, 0.49 (43%) in r²SCAN+rVV10, 0.33 (29%) in optB88-vdW and 0.29 (25%) in RPBE. In rev-vdW-DF2, all of them were too strong. RPBE's error is mostly that of NH₃ and two alkanes, which it binds too weakly or not at all. In rev-vdW-DF2, 7 differences between them of over 0.2 eV (0.61 on average) were 25% off, and 100% had the right sign. So rev-vdW-DF2 missed our pass mark (0.2 eV and 25%, with differences under 50% off and 85% right in sign). Trends between faces are barely tested. No measured case had a halogen, a precursor or a large ligand, or was on Mo or a compound.", "A random 75 early fragments were searched again, about three times as hard and from another seed. In rev-vdW-DF2 that found a state over 0.1 eV lower (3% of a mean formation energy) in 6 of them, by at most 0.8 eV. The larger ones among them had had about 50 to 65 starts on PET-MAD, where later ones have 112."], "first_starts_that_became_something_else_on_PET-MAD": {"C* + O*": 2}, "adsorption_energy_eV": {"reaction": "CO(g) → CO*", "rev-vdW-DF2": -1.08, "r²SCAN+rVV10": -1.06, "optB88-vdW": -1.03, "RPBE": -0.66, "range": "0.42 eV, 44% of their mean size (0.05 eV without RPBE)", "signs": "agree"}, "formation_energy_eV": {"reaction": "CH4(g) + H2O(g) → CO* + 3 H2(g)", "rev-vdW-DF2": 1.67, "r²SCAN+rVV10": 2.01, "optB88-vdW": 1.6, "RPBE": 2.06, "range": "0.46 eV, 25% of their mean size (0.41 eV without RPBE)", "signs": "agree"}, "desorption": {"about": "Whole, by detailed balance with an ideal gas, assuming that every collision sticks with no barrier, on 15 sites a nm². It may react sooner. The adsorbate's atoms vibrate harmonically on a rigid slab, with imaginary modes and those under 50 cm⁻¹ raised to that, which understates the entropy of what is loosely bound.", "°C": [200, 300, 400], "rev-vdW-DF2_zero_point_change_on_adsorbing_eV": 0.06, "free_energy_of_adsorption_at_10_Pa_eV": {"rev-vdW-DF2": [0.05, 0.28, 0.51], "r²SCAN+rVV10": [0.08, 0.31, 0.53], "optB88-vdW": [0.1, 0.33, 0.55], "RPBE": [0.48, 0.71, 0.93]}, "log10_rate_constant_per_s": {"rev-vdW-DF2": [4.8, 6.6, 7.9], "r²SCAN+rVV10": [5.0, 6.8, 8.1], "optB88-vdW": [5.3, 7.0, 8.3], "RPBE": [9.3, 10.3, 11.1], "range": [4.5, 3.7, 3.2], "range_without_RPBE": [0.5, 0.4, 0.4]}}, "in_rev-vdW-DF2": {"bonded": "C to 1 Zr", "bonds_to_the_slab_Å": {"C1–Zr(s)": [2.21]}, "own_bonds_Å": {"C1–O2": 1.18}, "bader_charge_e": -0.71, "bader_charges_e": {"C1": 0.44, "O2": -1.14}, "work_function_eV": {"clean": 4.21, "with_it": 4.37}, "d_band_centre_of_the_bonded_atoms_when_clean_eV": 1.24, "largest_move_of_a_slab_atom_Å": 0.14, "wavenumbers_cm-1": "45 84 328 381 396 1805", "poses_and_their_eV_above_it_on_the_structures_mesh": [["C to 1 Zr", 0.0], ["C to 3 Al and 1 Zr; O to 1 Al", 0.23], ["C to 2 Al and 1 Zr; O to 2 Al and 1 Zr", 0.35], ["C to 1 Al", 0.35]], "structure_Å": "C1 0.00 0.00 0.85; O2 0.04 -0.02 2.02; Zr(s) -0.06 0.02 -1.36"}, "run_times": ["a search for a fragment's poses with the learned potential PET-MAD (86 atoms): 184 s on 16 vCPUs (AMD EPYC).", "relaxations with a learned potential, and not DFT (86 atoms): 7 s on one shared H100.", "rev-vdW-DF2 relaxation of a slab, 6 runs (84 to 86 atoms): 34 to 110 s each on 16 vCPUs (AMD EPYC, Intel Xeon).", "rev-vdW-DF2 single point on a slab, with a search for lower electronic states, 3 runs (84 to 86 atoms): 63 to 447 s each on 16 vCPUs (AMD EPYC, Intel Xeon).", "r²SCAN+rVV10 single point on a slab, with a search for lower electronic states, 2 runs (84 to 86 atoms): 99 to 116 s each on 16 vCPUs (AMD EPYC).", "optB88-vdW single point on a slab, with a search for lower electronic states, 2 runs (84 to 86 atoms): 56 to 101 s each on 16 vCPUs (AMD EPYC, Intel Xeon).", "RPBE single point on a slab, with a search for lower electronic states, 2 runs (84 to 86 atoms): 31 to 39 s each on 16 vCPUs (AMD EPYC, Intel Xeon).", "rev-vdW-DF2 force constants of an adsorbate by finite differences in the DFT code (86 atoms): 212 s on 16 vCPUs (Intel Xeon)."]}